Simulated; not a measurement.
{"formula": "MgZn3Se4", "space_group": "P-43m", "property": "a dopant's or impurity's charge states, levels and formation energy", "of": {"defect": "interstitial Au"}, "series": ["Guests between the atoms in MgZn3Se4 (P-43m)", "Au between the atoms in different crystals"], "results": {"r²SCAN": {"method": {"name": "r²SCAN supercell at one k-point, searched from several starting structures in PBEsol, corrected for its size, and set against HSE06's band edges, with the energies of the states that are stable or nearly so from a larger supercell of 96 atoms", "program": "VASP 6.6.1 for the supercells and the alignment of the band edges, and our DFT code for the host's permittivities, gap in HSE06 and competing phases, with our own scripts for the search, the relaxations and the size correction", "known_error": "As it's run here, against 10 measured levels of interstitials (all in Si or Ge), this method was 0.08 eV off on average, or 7% of the gap (18% at worst), where guessing mid-gap is 27% off. Any that it didn't find in the gap (2) count as at its edge. That passed our mark. As it's run here, against 33 measured levels of 4d and 5d metals on a site (21 in Si or Ge), this method was 0.18 eV off on average, or 14% of the gap (35% at worst), and mostly too high, where guessing mid-gap is 26% off. Any that it didn't find in the gap (5) count as at its edge. That passed our mark. The tests of the method as it's run here weren't blind: the calculation, and our rules for which values count, were refined after results on those cases had been seen, though nothing was fitted to them. Formation energies were checked only for 8 interstitial 3d metals in Si, and were 0.43 eV (16%) from measured ones on average, and mostly too low.", "formation_energies": "They are VASP's, all lowered by 0.01 eV, which is our DFT code's difference from it on single points at a charge of +1, each with its own elements. That is because VASP's PAW files here are lighter."}, "values": {"host_band_gap_in_HSE06_eV": 2.64, "stable_charges": [1, -1], "transition_levels": [{"charges": "+1/-1", "above_valence_band_eV": 2.42, "below_conduction_band_eV": 0.22}], "formation_energy_with_fermi_level_at_valence_band_top_eV": {"+2": 1.03, "+1": 0.46, "0": 2.98, "-1": 5.3}, "formation_energy_with_fermi_level_in_mid_gap_eV": 1.78, "growth_for_these_energies": {"favours_the_defect": "most", "chemical_potentials_from_elements_at_0_K_eV": {"Au": 0.0}, "in_equilibrium_with": ["elemental Au"]}, "capture_of_a_carrier": {"charge_before": -1, "captures": "hole", "zero_phonon_line_eV": 2.32, "relaxation_energy_eV": 0.45, "mean_phonon_energy_meV": 25, "huang_rhys_factor": 18.0, "classical_barrier_to_nonradiative_capture_eV": 1.96, "emission_peak_if_radiative_eV": 1.87, "emission_width_at_300_K_eV": 0.37}}, "bader_charges": {"method": "Bader's partition of r²SCAN's density in our DFT code, on VASP's structures and spins, in units of e. They are usually much smaller than formal charges.", "by_the_cell's_charge": {"+1": {"guest": -0.09, "nearest_neighbours": [{"element": "Zn", "count": 1, "mean_charge": 0.81, "in_the_perfect_crystal": 0.84}, {"element": "Se", "count": 2, "mean_charge": -0.8, "in_the_perfect_crystal": -1.04}]}, "−1": {"guest": -0.89, "nearest_neighbours": [{"element": "Mg", "count": 2, "mean_charge": 1.65, "in_the_perfect_crystal": 1.64}, {"element": "Zn", "count": 4, "mean_charge": 0.85, "in_the_perfect_crystal": 0.84}, {"element": "Se", "count": 4, "mean_charge": -0.96, "in_the_perfect_crystal": -1.04}]}}}, "second_code": {"method": "Our DFT code repeated the stable states in r²SCAN as single points on VASP's structures and spins, with its own PAW files and its own energies of the elements. It then searched each for a lower electronic state, with the spin free and the atoms held. The structures, the band edges, any change in a larger supercell and any hydrogen-like estimate are taken from the first calculation, so those aren't checked.", "levels_above_valence_band": {"(+1/−1)": {"VASP_eV": 2.42, "dft_eV": 2.43, "difference_as_percent_of_the_gap": 0.3}}, "formation_energy_from_the_elements_in_mid_gap": {"VASP_eV": 1.79, "dft_eV": 1.78, "difference_as_percent": -0.5}, "search_by_charge": {"+1": "It found no state more than 0.05 eV lower.", "−1": "It found no state more than 0.05 eV lower."}}, "g0w0": {"method": "Our DFT code ran G₀W₀ from r²SCAN, without spin–orbit coupling, on the host's own cell, with a k-mesh of 3×3×3, and on the defect's closed shells, with the supercell's 48 sites and one k-point. A closed shell's quasiparticle gives the level with the atoms held, and our own code corrects that for the cell's size, taking its charge as a point. VASP's energy of the relaxation that follows is added where an electron leaves, and subtracted where one arrives. A level that takes several electrons at once is the mean of its steps. These levels weren't converged in the cell's size or checked against measurements, and a d or f level can depend strongly on the functional from which G₀W₀ starts.", "host's_gap_eV": 3.07, "levels": {"(+1/−1)": {"r²SCAN's_level_as_percent_of_HSE06's_gap": 92, "G₀W₀'s_level_above_its_valence_band_eV": 2.72, "as_percent_of_its_gap": 89, "steps": [{"from_charge": 1, "to_charge": 0, "G₀W₀'s_level_with_the_atoms_held_eV": 3.68, "r²SCAN's_relaxation_energy_eV": 0.8, "change_in_a_larger_supercell_eV": -0.05}, {"from_charge": -1, "to_charge": 0, "G₀W₀'s_level_with_the_atoms_held_eV": 2.17, "r²SCAN's_relaxation_energy_eV": 0.45, "change_in_a_larger_supercell_eV": -0.02}]}}}}, "HSE06": {"method": {"name": "HSE06 supercell at one k-point, with the atoms relaxed from where r²SCAN left them after a search in PBEsol, and corrected for its size, with r²SCAN's changes of energy in a larger supercell of 96 atoms", "program": "Our DFT code, after the semilocal runs in VASP 6.6.1, with our own scripts for the search, the relaxations and the size correction", "known_error": "As it's run here, against 9 measured levels of interstitials (all in Si or Ge), this method was 0.13 eV off on average, or 12% of the gap (28% at worst), where guessing mid-gap is 26% off. Any that it didn't find in the gap (2) count as at its edge. That missed our pass mark, since it lacked over a fifth of the levels. It gave no value for 1 more. As it's run here, against 33 measured levels of 4d and 5d metals on a site (21 in Si or Ge), this method was 0.12 eV off on average, or 10% of the gap (32% at worst), and mostly too high, where guessing mid-gap is 26% off. Any that it didn't find in the gap (6) count as at its edge. That passed our mark. The tests of the method as it's run here weren't blind: the calculation, and our rules for which values count, were refined after results on those cases had been seen, though nothing was fitted to them."}, "values": {"host_band_gap_eV": 2.64, "stable_charges": [1, -1], "further_charges_may_be_stable": true, "transition_levels": [{"charges": "+1/-1", "above_valence_band_eV": 2.52, "below_conduction_band_eV": 0.12}]}}, "DD-RSH-CAM": {"method": {"name": "DD-RSH-CAM supercell at one k-point, with the atoms relaxed from where r²SCAN left them after a search in PBEsol, and corrected for its size, with r²SCAN's changes of energy in a larger supercell of 96 atoms", "program": "Our DFT code, after the semilocal runs in VASP 6.6.1, with our own scripts for the search, the relaxations and the size correction", "known_error": "As it's run here, against 9 measured levels of interstitials (all in Si or Ge), this method was 0.23 eV off on average, or 20% of the gap (54% at worst), and mostly too high, where guessing mid-gap is 26% off. Any that it didn't find in the gap (2) count as at its edge. That missed our pass mark, since it lacked over a fifth of the levels. It gave no value for 1 more. As it's run here, against 31 measured levels of 4d and 5d metals on a site (21 in Si or Ge), this method was 0.17 eV off on average, or 13% of the gap (32% at worst), and mostly too high, where guessing mid-gap is 25% off. Any that it didn't find in the gap (6) count as at its edge. That passed our mark. It gave no value for 2 more. The tests of the method as it's run here weren't blind: the calculation, and our rules for which values count, were refined after results on those cases had been seen, though nothing was fitted to them."}, "values": {"host_band_gap_eV": 3.37, "stable_charges": [1, 0, -1], "transition_levels": [{"charges": "+1/0", "above_valence_band_eV": 2.9, "below_conduction_band_eV": 0.47}, {"charges": "0/-1", "above_valence_band_eV": 2.96, "below_conduction_band_eV": 0.41}], "capture_of_a_carrier": {"charge_before": 0, "captures": "hole", "zero_phonon_line_eV": 2.9, "relaxation_energy_eV": 0.52, "mean_phonon_energy_meV": null, "huang_rhys_factor": null, "classical_barrier_to_nonradiative_capture_eV": null, "emission_peak_if_radiative_eV": 2.39, "emission_width_at_300_K_eV": null}}}}, "agreement": "The functionals r²SCAN, HSE06 and DD-RSH-CAM agree that this defect can turn positive (a donor level) or negative (an acceptor level), but not on its charges: in r²SCAN and HSE06 it is stable at a charge of +1 and −1; in DD-RSH-CAM at +1, 0 and −1. A level counts here however deep it is, and needn't dope the crystal. Further charges may be stable in HSE06. The one level that can be compared is (+1/−1): r²SCAN and HSE06 put it 92% and 95% of the way up their gaps, and differ by 3% of the gap. These results aren't independent: the hybrids start from r²SCAN's structures and spins, or from each other's, and try no other charge, and r²SCAN takes HSE06's band edges.", "formation_energy_from_the_elements_in_mid_gap": {"about": "The guest comes from its element at 0 K, and any atom that it replaces returns to its own, so no compound limits their chemical potentials. The Fermi level is in the middle of HSE06's gap, and each method has its own lowest charge there. The elements have r²SCAN's structures and magnetic orders in each method, but for weak moments and moves worth under 0.05 eV, and any change that r²SCAN found in a larger supercell is added in each. Unless it's noted otherwise, the r²SCAN and rev-vdW-DF2 values are VASP's, shifted by our DFT code's difference from it on single points in r²SCAN. The HSE06 value comes from the same code and supercells as its levels, with no dispersion forces. The rev-vdW-DF2 value comes from single points in VASP on r²SCAN's structures and spins, at each charge within 0.5 eV of the lowest in r²SCAN. HSE06's and rev-vdW-DF2's formation energies haven't been checked against measurements.", "r²SCAN": {"program": "VASP, shifted towards our DFT code", "charge": 1, "energy_eV": 1.78}, "HSE06": {"program": "our DFT code", "charge": 1, "energy_eV": 1.84, "by_charge_with_fermi_level_at_valence_band_top_eV": {"+1": 0.52, "−1": 5.55}}, "rev-vdW-DF2": {"program": "VASP, shifted towards our DFT code", "charge": 1, "energy_eV": 1.9}, "agreement": {"on_the_sign": "they agree", "spread_eV": 0.12, "spread_as_percent_of_the_mean_size": 7}}, "explaining_quantities": {"about": "These are for the first supercell, and the charges that came out stable, except those whose energy is only an estimate. Each functional relaxes from the last one's structure, and stops once it's predicted to gain under 8 meV more (16 in r²SCAN, after its first step), so distances may be a few hundredths of an Å off its own minimum, or still the last one's. One k-point can split bonds that should be equal, by as much as 6% for a soft centre in a narrow gap, and so a splitting of that size doesn't show a real distortion. A guest's move off its site may be false too. Orbitals are Kohn–Sham ones at the supercell's one k-point, which misses the band edges, and count from that functional's own valence-band top with no correction for the cell's charge, so they aren't transition levels. The nearest atoms needn't all be bonded.", "host_band_edges_on_r²SCAN's_structure_with_the_mean_potentials_aligned": {"r²SCAN": {"valence_band_top_eV": 0.0, "conduction_band_bottom_eV": 2.12}, "HSE06": {"valence_band_top_eV": -0.35, "conduction_band_bottom_eV": 2.29}}, "host_static_permittivity_in_r²SCAN_principal_values": [8.8, 8.8, 8.8], "r²SCAN": {"moments_and_shares": "within VASP's atomic spheres", "by_charge": {"+1": {"nearest_atoms_Å": {"Se": [2.39, 2.39], "Zn": [2.44, 3.29]}, "largest_move_of_a_host_atom_Å": 0.89, "the_cell's_moment_μB": 0, "highest_filled_orbital": {"eV": -0.38, "percent_on_the_guest": 4}, "lowest_empty_orbital": {"eV": 2.96, "percent_on_the_guest": 24}}, "-1": {"nearest_atoms_Å": {"Zn": [2.69, 2.69, 2.73, 2.79], "Mg": [2.73, 2.73], "Se": [2.88, 2.89, 2.89, 2.89]}, "largest_move_of_a_host_atom_Å": 0.4, "the_cell's_moment_μB": 0, "highest_filled_orbital": {"eV": 1.59, "percent_on_the_guest": 26}, "lowest_empty_orbital": {"eV": 3.25, "percent_on_the_guest": 8}}}}, "HSE06": {"moments_and_shares": "Hirshfeld's and Voronoi's, in our DFT code", "by_charge": {"+1": {"nearest_atoms_Å": {"Se": [2.4, 2.4], "Zn": [2.47, 3.29]}, "largest_move_of_a_host_atom_Å": 0.89, "the_cell's_moment_μB": 0, "highest_filled_orbital": {"eV": -0.41, "percent_on_the_guest": 3}, "lowest_empty_orbital": {"eV": 3.56, "percent_on_the_guest": 18}}, "-1": {"nearest_atoms_Å": {"Zn": [2.7, 2.71, 2.75, 2.81], "Mg": [2.74, 2.74], "Se": [2.86, 2.86, 2.86, 2.87]}, "largest_move_of_a_host_atom_Å": 0.38, "the_cell's_moment_μB": 0, "highest_filled_orbital": {"eV": 1.95, "percent_on_the_guest": 23}, "lowest_empty_orbital": {"eV": 3.87, "percent_on_the_guest": 7}}}}, "DD-RSH-CAM": {"moments_and_shares": "Hirshfeld's and Voronoi's, in our DFT code", "by_charge": {"+1": {"nearest_atoms_Å": {"Se": [2.38, 2.38], "Zn": [2.47, 3.28]}, "largest_move_of_a_host_atom_Å": 0.87, "the_cell's_moment_μB": 0, "highest_filled_orbital": {"eV": -0.41, "percent_on_the_guest": 3}, "lowest_empty_orbital": {"eV": 4.26, "percent_on_the_guest": 16}}, "0": {"nearest_atoms_Å": {"Se": [2.74, 2.74, 2.74, 2.75], "Zn": [2.79, 2.81, 2.86, 2.9], "Mg": [2.84, 2.84]}, "largest_move_of_a_host_atom_Å": 0.27, "the_cell's_moment_μB": 1, "moment_on_the_guest_μB": 0.25, "highest_filled_orbital": {"eV": 2.43, "percent_on_the_guest": 25}, "lowest_empty_orbital": {"eV": 3.54, "percent_on_the_guest": 24}}, "-1": {"nearest_atoms_Å": {"Zn": [2.7, 2.71, 2.75, 2.81], "Mg": [2.73, 2.74], "Se": [2.86, 2.86, 2.87, 2.88]}, "largest_move_of_a_host_atom_Å": 0.39, "the_cell's_moment_μB": 0, "highest_filled_orbital": {"eV": 2.18, "percent_on_the_guest": 24}, "lowest_empty_orbital": {"eV": 4.55, "percent_on_the_guest": 8}}}}}, "structure": {"host": {"relaxed_in": "r²SCAN", "relaxed_by": "our DFT code", "cell": {"a": 5.738}, "sites": [["Mg", "1a", 0, 0, 0], ["Zn", "3c", 0, 0.5, 0.5], ["Se", "4e", 0.2562, 0.2562, 0.2562]], "starting_structure": "an ordered model of a disordered alloy, made by putting other elements into a structure from the Materials Project or the Crystallography Open Database and relaxing it with the learned potential PET-OMat"}, "defect_in_r²SCAN": {"supercell_vectors_Å": [[-5.738, -5.738, 5.738], [-5.738, 5.738, 5.738], [-5.738, 0.0, -11.475]], "the_16_nearest_atoms_from_the_guest_by_charge_Å": {"+1": [["Se", -1.66, -0.17, 1.72], ["Se", 1.72, -0.16, -1.66], ["Zn", 0.06, 2.44, 0.02], ["Zn", -2.96, -1.43, 0.01], ["Zn", 0.03, -1.41, -2.98], ["Se", -1.35, -2.72, -1.38], ["Zn", 0.05, -1.41, 3.03], ["Zn", 3.03, -1.42, 0.05], ["Se", 1.44, -2.72, 1.44], ["Se", -1.48, 3.27, -1.49], ["Se", 1.57, 3.26, 1.55], ["Zn", 0.04, -4.18, 0.03], ["Mg", -2.81, 1.52, -2.83], ["Mg", 2.9, 1.52, 2.89], ["Mg", -2.87, 1.7, 2.95], ["Mg", 2.96, 1.7, -2.89]], "-1": [["Zn", 0.06, 0.07, 2.69], ["Zn", 0.01, -2.69, -0.02], ["Mg", -2.73, 0.06, -0.04], ["Zn", -0.06, 0.07, -2.72], ["Mg", 2.73, 0.06, 0.02], ["Zn", 0.0, 2.79, -0.01], ["Se", 1.6, 1.73, -1.67], ["Se", -1.64, -1.66, -1.7], ["Se", 1.66, -1.67, 1.67], ["Se", -1.61, 1.75, 1.65], ["Se", -1.33, -1.35, 4.18], ["Se", 1.33, -1.34, -4.22], ["Se", -1.34, -4.22, 1.4], ["Zn", 2.72, -2.65, -2.7], ["Se", 1.35, -4.22, -1.43], ["Zn", -2.72, -2.68, 2.68]]}}}, "notes": {"on all the methods": ["Charges from +3 to −3 were calculated, in a supercell of 48 atoms whose images lie 9.9 Å apart. There, at one mean-value k-point, away from Γ, VASP relaxed 143 defect structures with PBEsol, and then, with r²SCAN, the best at each charge that the defect held. A relaxation stops, often at its first step in the second functional, once it is predicted to gain under 4 meV more in the first or 8 meV in the second (16 after its first step), and that gain is counted. One that runs out of steps may have up to 50 meV left. The size correction (after Kumagai and Oba) uses a static permittivity of 8.8. Of the structures in PBEsol, 96 began from random places, at charges of +2, +1, 0 and −1, and two of these came to no usable end. An earlier best structure at each such charge was also relaxed further in PBEsol, towards a tolerance of 0.2 meV. Where PBEsol left other forms near the best there, the lowest few were relaxed in r²SCAN too. Last, eight in PBEsol began from the best structure of a nearby charge. That stage, with its finds carried to nearby charges, lowered the first supercell's own state by 0.22 eV at +1. Since the first supercell's size can decide between close structures, one more of them, at a charge of +1, was relaxed in r²SCAN in a larger one too. No clearly lower state came of that.", "Only its likeliest places and some random ones were calculated, so a lower one may have been missed.", "A guest that takes a host atom's site, and leaves that atom between the others, can count as this defect too, but the search often misses such forms. The values aren't compared with those of the two as separate defects, which may cost less.", "Only the nearest neighbours are listed, so longer bonds may be left out.", "Every value leaves out spin–orbit coupling, which in r²SCAN narrows the host's gap by 0.12 eV (6%). It is strong in the 5d shell of Au, so any level or spin that involves that shell is less sure.", "The host was relaxed with its symmetry kept. On a coarser k-mesh that both codes took, VASP's gap with the supercell's PAW files differs from our DFT code's in HSE06 by −0.017 eV (−0.7%), and in DD-RSH-CAM by −0.040 eV (−1.2%).", "DD-RSH-CAM's share of exact exchange comes from the electronic permittivity in r²SCAN, and wasn't made self-consistent. Fitted to the screening in the random-phase approximation on r²SCAN's bands, its inverse range is 1.21 Å⁻¹.", "The search can still miss a lower structure. In 91 settled defects of a random sample, twelve further random starting structures at each charge that they held lowered the least energy at some Fermi level by over 0.1 eV in 11, in r²SCAN's first supercell. The median of those falls was 0.4 eV (17% of the gap), and the largest 1.9 eV. Counting unstable charges too, 27 of 424 states fell by over 0.1 eV. This record's search had one more round than was tested there, and how often that still misses a structure wasn't measured.", "At a charge of +1, the search's last stage replaced its earlier state, for a gain of under 0.5 eV. That earlier state could still be the lower in a larger supercell or a hybrid.", "To scale any error here, 0.1 eV is 3.8% of this crystal's gap in HSE06. The tests and other runs of ours that the methods' notes cite mostly used earlier builds of the programs."], "on r²SCAN": ["Aligned by the mean electrostatic potential, HSE06's valence-band top lies 0.35 eV below r²SCAN's, and its conduction-band bottom 0.17 eV above r²SCAN's, whose gap is 2.12 eV with the supercell's settings. Unless it is said below, a deep level stays put while those edges move, so its depth changes by that edge's shift.", "With r²SCAN, VASP also relaxed the states that are stable or nearly so in a larger supercell, of 96 atoms whose images lie 14.1 Å apart, and corrected them likewise. That changed their energies by +0.02 eV at +1, −0.02 eV at 0, +0.06 eV at 0 with the electron trapped and −0.05 eV at −1. In the larger cell the electron gains nothing by trapping itself. The results include those changes, while the structures and the relaxation that follows a capture are the first cell's. Any other charge takes the change of the nearest one that was repeated without a trapped carrier. Counting from the valence-band top, the first cell alone gave (+1/−1) at 2.45 eV.", "The level (+1/−1) takes more than one electron at once (negative U), and there the charge 0 lies 0.10 eV higher.", "At a charge of +1, it has 2 Se at 2.39 Å and 1 Zn at 2.44 Å, and one Zn atom has moved 0.9 Å away from it. At a charge of −1, it has 4 Zn at 2.69 to 2.79 Å, 2 Mg at 2.73 Å and 4 Se at 2.89 Å.", "At a charge of −1 the defect can capture a hole from the valence-band top, which frees 2.32 eV. The atoms then move, by 3.2 amu^½ Å in mass-weighted distance, and give 0.45 eV to phonons, so the emission peaks at 1.87 eV. Of that relaxation, 0.09 eV is the correction for the cell's size, mostly for the ions' polarisation beyond it. The motion and its forces are only those within the cell. By the forces that set off that motion, the phonons' mean energy is 25 meV, and so the Huang–Rhys factor is 18. That makes the band 0.25 eV wide at half its height in the cold, and 0.37 eV at 300 K. The two states' parabolas cross 2.0 eV up, which is the classical barrier to capture without light. Any error in HSE06's gap passes into these energies. This capture is at the level (0/−1), 2.32 eV above the valence-band top and 0.32 eV below the conduction-band bottom. That isn't among the levels above, since the state at a charge of 0 misses being stable by 0.10 eV where it comes nearest. In that state, with one unpaired electron, it has 4 Zn at 2.77 to 2.88 Å, 4 Se at 2.77 Å and 2 Mg at 2.83 Å. Stiff modes rule the phonons' mean energy, so the Huang–Rhys factor is a lower bound. This isn't the light of a transition within Au's own d or f shells, which wasn't calculated. In our tests of an earlier version of this method in GaN, emission peaks were 0.15 to 0.9 eV too low, or 4 to 26% of its gap.", "Where Au has a partly filled d or f shell, its levels are less sure, since r²SCAN misplaces such a shell.", "With the Fermi level at the valence-band top, the formation energy is 2.46 eV at a charge of +3, 9.14 eV at −2 and 12.63 eV at −3. By these runs those charges are never stable, and in a larger cell the defect may not keep them.", "HSE06 often makes so wide a gap too narrow, by a few tenths of an eV or, in the widest, by over 2 eV, so levels may lie further from one edge or both than is given, and one just inside the true gap may be missed. The edges' error also passes into the formation energies of charged states, and of those with a shallow or localised carrier.", "The chemical potentials rest on energies at 0 K in r²SCAN, by our DFT code, of the elements, the host and any competing phases, each relaxed within its symmetry and searched for lower magnetic states in small cells. Those phases were picked from lists of known and predicted crystals by earlier calculations and learned potentials' estimates, so one may have been missed. Unmeasured cells that seem to be only the host with a little of the guest weren't counted."], "on HSE06": ["Our DFT code then relaxed the perfect cell and eight of the defect's structures in HSE06, on the same lattice. The perfect cell's atoms hardly moved. The valence-band top and the gap of 2.64 eV are HSE06's by our DFT code for the crystal's own cell, whose atoms were relaxed likewise, but on a k-mesh and with its symmetry kept. That hardly changed the gap.", "At each structure's end our DFT code searched for a lower electronic state, with the net spin free. The atoms were held in that search, so it can miss a state that is lower only once they have moved. For the states that count it found none more than 0.03 eV lower.", "With r²SCAN, VASP also relaxed the states that are stable or nearly so in a larger supercell, of 96 atoms whose images lie 14.1 Å apart, and corrected them likewise. That changed their energies by +0.02 eV at +1, −0.02 eV at 0 and −0.05 eV at −1. In the larger cell the electron gains nothing by trapping itself. HSE06 wasn't run in that cell, and its energies at those charges are given the same changes. Any other charge takes the change of the nearest one that was repeated without a trapped carrier. Where its own electron is spread and not trapped, that state takes the change of the one without it.", "As the Fermi level rises through the gap, the defect's charge goes from +1 to −1. (+1/−1) lies 2.52 eV above the valence-band top and 0.12 eV below the conduction-band bottom. It takes more than one electron at once, but there the charge 0 lies 0.04 eV higher, so near that a negative U isn't shown.", "Counting from the valence-band top, the study from r²SCAN's energies, in the same gap, has (+1/−1) at 2.42 eV.", "At a charge of +1, it has 2 Se at 2.40 Å and 1 Zn at 2.47 Å, and one Zn atom has moved 0.9 Å away from it. At a charge of −1, it has 4 Zn at 2.70 to 2.81 Å, 2 Mg at 2.74 Å and 4 Se at 2.86 Å.", "The defect's own relaxation in HSE06 gained 0.17 eV at +3, 0.11 eV at +2, 0.01 eV at +1, 0.01 eV at 0, 0.01 eV at −1, 0.02 eV at −2 and 0.02 eV at −3.", "The following capture's numbers are only for information, and aren't settled, since one of its two states isn't counted as stable. At a charge of −1 the defect can capture a hole from the valence-band top, which frees 2.48 eV. The atoms then move, by 3.3 amu^½ Å in mass-weighted distance, and give 0.42 eV to phonons, so the emission peaks at 2.06 eV. Of that relaxation, 0.10 eV is the correction for the cell's size, mostly for the ions' polarisation beyond it. The motion and its forces are only those within the cell. By the forces that set off that motion, the phonons' mean energy is 25 meV, and so the Huang–Rhys factor is 17. That makes the band 0.24 eV wide at half its height in the cold, and 0.36 eV at 300 K. The two states' parabolas cross 2.5 eV up, which is the classical barrier to capture without light. Any error in HSE06's gap passes into these energies. This capture is at the level (0/−1), 2.48 eV above the valence-band top and 0.16 eV below the conduction-band bottom. That isn't among the levels above, since the state at a charge of 0 misses being stable by 0.04 eV where it comes nearest. In that state, with one unpaired electron, it has 4 Se at 2.74 Å, 4 Zn at 2.79 to 2.89 Å and 2 Mg at 2.84 Å.", "Where Au has a partly filled d or f shell, its levels are less sure, since its starting structures and spins come from semilocal functionals, and a hybrid too can misplace such a shell.", "HSE06 often makes so wide a gap too narrow, by a few tenths of an eV or, in the widest, by over 2 eV, so levels may lie further from one edge or both than is given, and one just inside the true gap may be missed."], "on DD-RSH-CAM": ["Our DFT code then relaxed the perfect cell and eight of the defect's structures in DD-RSH-CAM, on the same lattice. The perfect cell's atoms moved by up to 0.02 Å, which gained 0.03 eV, and the defect's structures were given the same moves beforehand. The valence-band top and the gap of 3.37 eV are DD-RSH-CAM's by our DFT code for the crystal's own cell, whose atoms were relaxed likewise, but on a k-mesh and with its symmetry kept. That widened the gap by 0.01 eV. DD-RSH-CAM's share of exact exchange falls from 100% at short range to 17% at long range, which is the inverse of the crystal's electronic permittivity, and is half way between at 0.4 Å.", "At each structure's end our DFT code searched for a lower electronic state, with the net spin free. The atoms were held in that search, so it can miss a state that is lower only once they have moved. For the states that count it found none more than 0.03 eV lower.", "With r²SCAN, VASP also relaxed the states that are stable or nearly so in a larger supercell, of 96 atoms whose images lie 14.1 Å apart, and corrected them likewise. That changed their energies by +0.02 eV at +1, −0.02 eV at 0 and −0.05 eV at −1. In the larger cell the electron gains nothing by trapping itself. DD-RSH-CAM wasn't run in that cell, and its energies at those charges are given the same changes. Any other charge takes the change of the nearest one that was repeated without a trapped carrier. Where its own electron is spread and not trapped, that state takes the change of the one without it.", "As the Fermi level rises through the gap, the defect's charge goes from +1 to 0, then −1. (+1/0) lies 2.90 eV above the valence-band top and 0.47 eV below the conduction-band bottom. (0/−1) lies 2.96 eV above the valence-band top and 0.41 eV below the conduction-band bottom.", "Counting from the valence-band top, the study from r²SCAN's energies, in HSE06's gap of 2.6 eV, has (+1/−1) at 2.42 eV. That puts (+1/−1) 0.22 eV below HSE06's conduction-band bottom.", "At a charge of +1, it has 2 Se at 2.38 Å and 1 Zn at 2.47 Å, and one Zn atom has moved 0.9 Å away from it. At a charge of 0, with one unpaired electron, it has 4 Se at 2.74 Å, 4 Zn at 2.79 to 2.90 Å and 2 Mg at 2.84 Å. At a charge of −1, it has 4 Zn at 2.70 to 2.81 Å, 2 Mg at 2.74 Å and 4 Se at 2.87 Å.", "The defect's own relaxation in DD-RSH-CAM gained 0.18 eV at +3, 0.14 eV at +2, 0.01 eV at +1, 0.01 eV at 0, 0.01 eV at −1, 0.02 eV at −2 and 0.03 eV at −3.", "At a charge of 0 the defect can capture a hole from the valence-band top, which frees 2.90 eV. The atoms then rearrange, by 45.8 amu^½ Å in mass-weighted distance, and give 0.52 eV to phonons, so the emission peaks at 2.39 eV. Of that relaxation, 0.08 eV is the correction for the cell's size, mostly for the ions' polarisation beyond it. The motion and its forces are only those within the cell. An atom moves by 1.5 Å or more, even to the nearest copy of the final structure. Any error in DD-RSH-CAM's gap passes into these energies. So this capture's relaxation probably includes a step from one well to another, which one pair of parabolas doesn't describe, and no phonon energy, Huang–Rhys factor, barrier or width is given. This isn't the light of a transition within Au's own d or f shells, which wasn't calculated. This hybrid's light, as it's calculated here, wasn't checked against measurement.", "Where Au has a partly filled d or f shell, its levels are less sure, since its starting structures and spins come from semilocal functionals, and a hybrid too can misplace such a shell.", "The charge 0 is stable by only 0.03 eV, which is within this method's error, so it may not be stable at all."]}, "run_times": ["HSE06 single point, with a search for lower states, in our DFT code, 2 runs (48 to 49 atoms): 203 to 224 s each on 8 vCPUs (AMD EPYC, Intel Xeon).", "HSE06 relaxation, with a search for lower states, in our DFT code, 10 runs (48 to 49 atoms): 72 to 1,361 s each on 8 vCPUs (AMD EPYC, Intel Xeon).", "HSE06 band edges of the host in our DFT code, 2 runs (8 atoms): 8 to 10 s each on 16 vCPUs (AMD EPYC).", "HSE06 relaxation of the host's own cell in our DFT code (8 atoms): 14 s on 8 vCPUs (AMD EPYC).", "DD-RSH-CAM single point, with a search for lower states, in our DFT code, 2 runs (48 to 49 atoms): 267 to 439 s each on 8 vCPUs (AMD EPYC, Intel Xeon).", "DD-RSH-CAM relaxation, with a search for lower states, in our DFT code, 10 runs (48 to 49 atoms): 170 to 1,431 s each on 8 vCPUs (AMD EPYC, Intel Xeon).", "DD-RSH-CAM band edges of the host in our DFT code, 2 runs (8 atoms): 12 to 16 s each on 16 vCPUs (AMD EPYC).", "DD-RSH-CAM relaxation of the host's own cell in our DFT code (8 atoms): 32 s on 8 vCPUs (Intel Xeon).", "HSE06 single point of a reference in our DFT code (1 atoms): 9 s on 8 vCPUs (AMD EPYC).", "r²SCAN single point, with a search for lower states, in our DFT code, 3 runs (48 to 49 atoms): 38 to 117 s each on 8 vCPUs (AMD EPYC, Intel Xeon).", "r²SCAN single point of a reference in our DFT code (1 atoms): 4 s on 8 vCPUs (AMD EPYC).", "G₀W₀ of the host in our DFT code (8 atoms): 21 s on 16 vCPUs (Intel Xeon).", "G₀W₀ of a doped supercell in our DFT code, 2 runs (49 atoms): 126 to 258 s each on 16 vCPUs (AMD EPYC)."]}